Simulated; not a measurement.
{"formula": "Ti7O13", "space_group": "P-1", "property": "phonon spectrum", "method": {"name": "harmonic phonons by finite displacements in r²SCAN+U", "program": "The DFT code for the forces and phonopy 4.13 for the interpolation, with our own scripts for the force constants and sums", "known_error": "In our tests of r²SCAN on magnetic insulators, mostly with a U, the highest optical frequency at Γ, without any longitudinal shift, was typically 1% from the measured one and at worst 35% (17 crystals), and the entropy, which lacks the spins' part, up to 22% too low (4)."}, "notes": ["The force constants are from frozen waves at 8 distinct wavevectors, on a superlattice that is at least 11 Å across.", "Its magnetic state has less symmetry than its space group, as has any distortion that comes with it, which can split modes, and where it makes two kinds of one named point, the softer is listed.", "The LO–TO splitting is from Born charges and ε∞ found by perturbation theory with PBEsol+U, on the crystal as relaxed in PBEsol+U, with a U of 4 eV on Ti, so the longitudinal modes and the highest frequency are less sure than the rest.", "The optical frequencies at Γ are without the shift of the longitudinal modes.", "The sums over the modes are given whether or not the crystal survives to each temperature, and leave out anharmonicity, thermal expansion and the spins' part.", "The forces are those of its calculated ferrimagnetic order at 0 K.", "An instability between the calculated wavevectors could be missed, as could a weak one to a uniform strain.", "The Debye temperature is that of a Debye spectrum with the same mean frequency, and can lie far from the usual one, which rests on the sound waves.", "The dispersion's lines are in the reciprocal axes of the conventional cell, and run from Γ up to the wave that doubles the primitive cell. A point with * is interpolated, which is least sure for the lowest branches, and can make a real mode imaginary. At ζ = 0 the longitudinal modes have their shift for that direction. Only the lowest and the highest modes are listed, and … stands for the rest.", "Wavevectors q are in the reciprocal axes of the conventional cell.", "The remaining notes are on the crystal's structure and ground state.", "r²SCAN+U can choose the wrong magnetic order, or give one to a crystal that really has none.", "A U can give moments to a compound with one d electron that really has none, as it does the metal SrVO₃, and VO₂, whose ions really pair."], "caution": "The crystal's structure or ground state is in some doubt; see the notes after the results.", "values": {"has_imaginary_modes": false, "highest_frequency_cm-1": 829, "optical_frequencies_at_gamma_cm-1": [103, 104, 123, 132, 139, 140, 141, 147, 150, 158, 167, 167, 171, 174, 178, 181, 192, 198, 199, 209, 213, 220, 226, 227, 233, 241, 243, 243, 248, 253, 254, 262, 270, 277, 278, 281, 281, 283, 284, 293, 296, 298, 302, 314, 319, 321, 326, 334, 340, 342, 348, 349, 354, 355, 357, 363, 364, 369, 378, 380, 384, 398, 400, 404, 406, 407, 412, 415, 415, 420, 420, 427, 427, 431, 436, 442, 447, 451, 453, 458, 459, 464, 469, 469, 474, 481, 481, 494, 496, 507, 507, 514, 528, 531, 543, 544, 549, 555, 565, 566, 575, 582, 591, 596, 605, 638, 638, 649, 653, 693, 706, 720, 728, 746, 757, 772, 809], "highest_longitudinal_frequency_at_gamma_cm-1": 829, "frequencies_at_zone_boundary_cm-1": {"q = (0, 0, 1/2)": [59, 62, 71, 77, 117, 120, 123, 131, 133, 144, 145, 149, 154, 164, 166, 168, 169, 175, 185, 188, 192, 200, 209, 212, 222, 225, 228, 233, 238, 243, 250, 253, 254, 260, 270, 273, 276, 276, 279, 281, 292, 294, 299, 301, 305, 306, 315, 323, 324, 325, 332, 340, 347, 349, 357, 359, 360, 361, 365, 369, 378, 379, 381, 393, 398, 403, 407, 410, 411, 412, 413, 419, 420, 422, 427, 431, 432, 434, 442, 443, 451, 453, 459, 462, 466, 469, 475, 480, 482, 484, 497, 498, 504, 513, 525, 532, 535, 543, 548, 549, 561, 564, 576, 579, 582, 601, 606, 627, 629, 644, 658, 679, 704, 721, 727, 739, 754, 760, 790, 808], "q = (0, 1/2, 0)": [94, 99, 109, 115, 125, 133, 135, 140, 147, 150, 153, 156, 165, 169, 170, 181, 188, 195, 199, 201, 208, 215, 218, 225, 229, 231, 237, 240, 242, 249, 251, 252, 258, 259, 268, 270, 272, 276, 282, 287, 287, 298, 300, 302, 307, 307, 308, 310, 317, 317, 326, 340, 345, 347, 350, 352, 362, 362, 364, 370, 371, 374, 382, 383, 388, 389, 395, 396, 408, 410, 412, 412, 421, 424, 429, 430, 434, 437, 444, 445, 448, 451, 456, 459, 462, 466, 474, 478, 490, 490, 497, 499, 503, 518, 518, 520, 528, 539, 545, 553, 559, 566, 571, 577, 592, 595, 603, 603, 619, 648, 662, 704, 706, 717, 737, 739, 765, 784, 791, 804], "q = (1/2, 0, 0)": [96, 110, 112, 118, 123, 130, 137, 138, 140, 143, 144, 149, 156, 168, 168, 177, 188, 188, 196, 199, 203, 206, 212, 220, 222, 235, 238, 238, 246, 250, 255, 257, 258, 260, 265, 270, 271, 271, 278, 285, 286, 288, 289, 296, 302, 310, 320, 320, 322, 328, 333, 337, 337, 340, 344, 348, 351, 357, 358, 371, 374, 374, 382, 386, 386, 390, 392, 398, 403, 404, 411, 412, 413, 419, 420, 423, 427, 432, 444, 448, 449, 450, 456, 458, 459, 468, 470, 481, 482, 484, 487, 496, 508, 519, 531, 540, 543, 547, 549, 562, 566, 571, 574, 581, 590, 600, 605, 609, 636, 645, 667, 687, 698, 702, 723, 735, 762, 774, 781, 808], "q = (1/2, 0, 1/2)": [99, 102, 116, 121, 124, 130, 131, 138, 139, 147, 149, 152, 160, 160, 168, 175, 181, 183, 191, 197, 206, 206, 225, 226, 229, 235, 241, 244, 248, 252, 256, 257, 258, 259, 265, 268, 270, 271, 272, 279, 285, 289, 292, 294, 295, 306, 311, 321, 322, 326, 330, 335, 336, 339, 340, 354, 359, 362, 362, 371, 374, 376, 378, 382, 388, 392, 395, 398, 400, 400, 410, 416, 417, 418, 421, 423, 430, 433, 434, 448, 452, 453, 455, 458, 460, 466, 472, 477, 483, 486, 490, 493, 514, 516, 533, 536, 542, 546, 555, 555, 566, 570, 579, 582, 586, 597, 607, 610, 638, 647, 666, 690, 691, 707, 711, 741, 760, 769, 792, 806], "q = (0, 1/2, 1/2)": [101, 102, 114, 117, 124, 127, 135, 139, 145, 149, 155, 156, 162, 166, 183, 184, 185, 190, 202, 210, 211, 214, 219, 219, 230, 232, 233, 235, 241, 242, 247, 255, 258, 258, 262, 264, 270, 274, 277, 280, 284, 292, 302, 304, 309, 313, 321, 324, 325, 330, 333, 339, 342, 343, 347, 353, 356, 357, 360, 368, 373, 380, 381, 381, 386, 398, 399, 402, 403, 410, 412, 415, 421, 424, 426, 430, 433, 434, 436, 443, 446, 452, 456, 458, 465, 466, 475, 477, 486, 488, 495, 497, 505, 515, 523, 524, 534, 542, 544, 548, 556, 559, 573, 584, 590, 594, 601, 604, 633, 636, 679, 680, 709, 713, 723, 754, 777, 779, 796, 801], "q = (1/2, 1/2, 1/2)": [110, 115, 123, 131, 136, 138, 146, 148, 150, 156, 161, 164, 168, 174, 180, 187, 192, 193, 200, 208, 213, 218, 223, 228, 234, 237, 246, 250, 251, 252, 257, 258, 263, 267, 272, 276, 278, 287, 288, 289, 292, 294, 294, 302, 302, 306, 308, 311, 319, 333, 334, 339, 340, 343, 345, 348, 356, 357, 364, 370, 374, 376, 381, 384, 391, 392, 392, 398, 401, 404, 408, 408, 414, 417, 419, 421, 427, 429, 435, 435, 444, 448, 450, 456, 460, 468, 470, 474, 480, 487, 487, 490, 499, 517, 524, 528, 534, 538, 548, 550, 558, 562, 574, 578, 581, 595, 613, 622, 634, 649, 669, 686, 701, 711, 727, 741, 760, 766, 812, 814], "q = (1/2, 1/2, 0)": [113, 117, 125, 126, 136, 138, 142, 144, 154, 156, 163, 168, 169, 177, 180, 183, 192, 192, 201, 202, 215, 217, 222, 229, 233, 233, 240, 245, 253, 255, 257, 259, 265, 269, 274, 278, 280, 286, 286, 288, 290, 293, 300, 306, 308, 309, 311, 322, 328, 330, 332, 334, 335, 342, 346, 346, 352, 355, 361, 363, 375, 377, 382, 385, 388, 390, 393, 394, 403, 405, 405, 412, 412, 415, 417, 421, 422, 431, 437, 439, 441, 449, 454, 459, 464, 465, 467, 472, 477, 478, 489, 498, 504, 513, 522, 526, 537, 540, 546, 558, 558, 564, 573, 574, 586, 597, 605, 618, 636, 651, 669, 685, 709, 710, 721, 736, 767, 778, 796, 817]}, "dispersion_cm-1": {"(ζ, 0, 0)": {"ζ = 0": [0, 0, 0, 103, 104, 123, 132, 139, 140, 142, 148, 155, 158, 167, 167, 174, 174, "…", 746, 757, 768, 809, 809], "ζ = 1/4*": [65, 77, 97, 111, 122, 125, 131, 138, 141, 143, 153, 155, 160, 161, 166, "…", 739, 761, 770, 791, 812], "ζ = 1/2": [96, 110, 112, 118, 123, 130, 137, 138, 140, 143, 144, 149, 156, 168, 168, "…", 735, 762, 774, 781, 808]}, "(0, ζ, 0)": {"ζ = 0": [0, 0, 0, 103, 108, 123, 132, 139, 140, 141, 150, 154, 158, 167, 169, 174, 174, "…", 746, 757, 758, 797, 809], "ζ = 1/4*": [54, 59, 103, 113, 118, 121, 137, 138, 145, 148, 150, 157, 162, 167, 170, "…", 751, 757, 774, 791, 809], "ζ = 1/2": [94, 99, 109, 115, 125, 133, 135, 141, 147, 150, 153, 157, 165, 169, 170, "…", 739, 765, 784, 791, 804]}, "(0, 0, ζ)": {"ζ = 0": [0, 0, 0, 103, 104, 123, 132, 139, 140, 141, 149, 150, 158, 167, 167, 172, 174, "…", 746, 757, 766, 795, 809], "ζ = 1/4*": [31, 38, 64, 86, 104, 117, 126, 135, 143, 145, 147, 155, 158, 161, 166, "…", 745, 756, 764, 789, 809], "ζ = 1/2": [59, 62, 71, 77, 117, 120, 123, 131, 133, 144, 145, 149, 154, 164, 166, "…", 739, 754, 760, 790, 808]}}, "density_of_states": {"bin_width_cm-1": 50, "percent_of_modes": [0, 1, 6, 9, 9, 11, 9, 10, 11, 9, 6, 6, 3, 2, 3, 2, 1]}, "mean_frequency_cm-1": 383, "mean_frequency_by_element_cm-1": {"Ti": 290, "O": 433}, "debye_temperature_of_the_mean_frequency_K": 734, "widest_gap_cm-1": 0, "zero_point_energy_meV_per_atom": 71.2, "vibrational_free_energy_meV_per_atom": {"50 K": 71, "100 K": 70, "200 K": 64, "298 K": 51, "600 K": -25, "1000 K": -181}, "vibrational_entropy_J_per_K_mol_atoms": {"50 K": 0.5, "100 K": 2.8, "200 K": 9.6, "298 K": 16.2, "600 K": 31.0, "1000 K": 43.1}, "isochoric_heat_capacity_J_per_K_mol_atoms": {"50 K": 1.4, "100 K": 5.9, "200 K": 14.2, "298 K": 18.6, "600 K": 23.0, "1000 K": 24.2}, "isochoric_specific_heat_at_298_K_J_per_g_K": 0.685, "mean_on_site_force_constant_N_per_m": {"Ti": 301, "O": 202}, "rms_displacement_along_one_axis_at_298_K_Å": {"Ti": 0.066, "O": 0.073}, "rms_displacement_along_one_axis_at_0_K_Å": {"Ti": 0.04, "O": 0.054}, "rms_displacement_by_axis_at_298_K_Å": {"Ti": {"a": 0.066, "b": 0.068, "c": 0.066}, "O": {"a": 0.073, "b": 0.074, "c": 0.073}}}, "measured": ["Measured: standard entropy 356.72 J/(mol K) (298 K).", "Measured: standard entropy 356.72 J/(mol K), or 17.836 J/(K·mol of atoms) (298 K)."], "structure": {"cell": {"a": 5.585, "b": 7.147, "c": 11.329, "alpha": 83.6, "beta": 89.39, "gamma": 71.47}, "sites": [["Ti", "1a", 0, 0, 0], ["Ti", "1c", 0, 0.5, 0], ["Ti", "2i", 0.2062, 0.2871, 0.5573], ["Ti", "2i", 0.2132, 0.7857, 0.5538], ["Ti", "2i", 0.2093, 0.4919, 0.2948], ["Ti", "2i", 0.215, 0.9963, 0.292], ["Ti", "2i", 0.3903, 0.2597, 0.8536], ["Ti", "2i", 0.3901, 0.7609, 0.8574], ["O", "2i", 0.0406, 0.4186, 0.8274], ["O", "2i", 0.0467, 0.5775, 0.5909], ["O", "2i", 0.1184, 0.7256, 0.9442], ["O", "2i", 0.132, 0.7357, 0.3773], ["O", "2i", 0.149, 0.8675, 0.7053], ["O", "2i", 0.2031, 0.0416, 0.4697], ["O", "2i", 0.2419, 0.9046, 0.1419], ["O", "2i", 0.291, 0.0273, 0.8944], ["O", "2i", 0.3153, 0.217, 0.2487], ["O", "2i", 0.3725, 0.3261, 0.011], ["O", "2i", 0.4372, 0.1844, 0.6858], ["O", "2i", 0.4529, 0.3464, 0.44], ["O", "2i", 0.5082, 0.4955, 0.7954]], "relaxed_in": "r²SCAN+U (U = 1.4 eV on Ti)", "starting_structure": "a measured one from the Crystallography Open Database"}, "ground_state": {"method": "r²SCAN+U", "program": "dft", "energy_above_hull_meV_per_atom": 3, "magnetic_order": "ferrimagnetic", "kind_of_order_is_decided_in_this_method": false}, "notes_on_the_results": {"notes": ["The zone's boundary is listed only where a wave doubles the cell. The softest mode there has 70% of its kinetic energy on Ti and 30% on O, and moves the atoms mostly along b. Ti moves furthest.", "The spectrum has no gap wider than 6 cm⁻¹.", "The remaining notes are on the crystal's structure and ground state.", "The magnetic order is undecided, since the lowest states are too close to rank with confidence."]}, "run_times": {"this_property": ["r²SCAN+U single point, 1081 runs (spin-polarised): from 2.0 min (40 atoms, 144 k-points) to 22 min (80 atoms, 72 k-points) on 16 vCPUs, summing to 115 h.", "PBEsol+U single point, 3 runs (40 atoms, spin-polarised): from 37 s (24 k-points) to 2.0 min (105 k-points) on 16 vCPUs (AMD EPYC), summing to 3.3 min.", "PBEsol+U search for the lowest filling of the orbitals (40 atoms, 6 k-points, spin-polarised, light settings): 3.2 min on 4 vCPUs (AMD EPYC).", "PBEsol+U relaxation (40 atoms, 24 k-points, spin-polarised, 9 steps): 1.8 min on 16 vCPUs (AMD EPYC).", "PBEsol+U single point with band energies, 3 runs (40 atoms, 105 k-points, spin-polarised): from 2.4 min (bands at 30 k-points) to 3.5 min (bands at 111 k-points) on 16 vCPUs (AMD EPYC), summing to 9.0 min.", "PBEsol+U DFPT permittivity and Born charges with their ground state (40 atoms, 40 k-points, further k-points of its own for the field's response, spin-polarised): 13 min on 16 vCPUs (AMD EPYC).", "phonopy, phonon spectrum and thermal properties from given force constants (40 atoms): 20 s on 4 vCPUs (AMD EPYC).", "phonopy, phonon density of states from given force constants (40 atoms): 7 s on 4 vCPUs (AMD EPYC).", "phonopy, phonon dispersion from given force constants (40 atoms): 2 s on 4 vCPUs (AMD EPYC).", "Together these used 1849 vCPU-hours."]}}